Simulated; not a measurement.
{"formula": "Rb6Ge2O7", "space_group": "P2_1/c", "property": "elastic stiffness", "method": {"name": "r²SCAN, from the stresses under strains of about 1% with the atoms relaxed, at 0 K", "program": "dft", "known_error": "In our tests of r²SCAN on semiconductors and insulators without moments, the bulk modulus was typically 6% from the measured one (167 crystals), and the shear modulus 4%, mostly too high (57)."}, "notes": ["The constants are the independent ones, in Voigt's notation, with x along a and y in the plane of a and b.", "The first three moduli are a polycrystal's, as Hill's means of Reuss's and Voigt's bounds, and they give the sound speeds and the Debye temperature. The hydrostatic bulk modulus is a single crystal's, in the limit of zero pressure. The minimum conductivity is Cahill's estimate of what vibrations alone would carry in the same solid fully disordered, at high temperature, and isn't the crystal's.", "An elastically stable crystal can still have unstable vibrations.", "The remaining notes are on the crystal's structure and ground state.", "The gap in r²SCAN is typically 20 to 30% too narrow, by our tests."], "structure": {"cell": {"a": 6.833, "b": 9.439, "c": 11.531, "beta": 124.71}, "sites": [["Rb", "4e", 0.1019, 0.2155, 0.2207], ["Rb", "4e", 0.2932, 0.5257, 0.0453], ["Rb", "4e", 0.465, 0.1475, 0.0829], ["Ge", "4e", 0.1773, 0.638, 0.6285], ["O", "2a", 0, 0, 0], ["O", "4e", 0.0076, 0.2123, 0.4351], ["O", "4e", 0.2409, 0.5829, 0.7914], ["O", "4e", 0.4338, 0.6599, 0.6299]], "relaxed_in": "r²SCAN", "starting_structure": "a calculated one from the Materials Project"}, "values": {"bulk_modulus_GPa": 37.7, "shear_modulus_GPa": 17.6, "young_modulus_GPa": 45.7, "poisson_ratio": 0.3, "elastically_stable": true, "elastic_constants_GPa": {"C11": 58.6, "C12": 27.3, "C13": 24.7, "C22": 69.2, "C23": 28.9, "C33": 52.7, "C44": 20.6, "C55": 16.8, "C66": 18.3, "C15": 0.6, "C25": 2.7, "C35": -0.6, "C46": 1.0}, "density_g_per_cm3": 4.18, "hydrostatic_bulk_modulus_GPa": 37.3, "bulk_modulus_bounds_GPa": [37.3, 38.0], "shear_modulus_bounds_GPa": [17.4, 17.8], "universal_anisotropy_index": 0.13, "bulk_over_shear_modulus": 2.14, "young_moduli_along_x_y_z_GPa": [43.5, 48.9, 36.8], "linear_compressibilities_along_x_y_z_per_TPa": [9.54, 6.06, 11.2], "longitudinal_sound_speed_km_per_s": 3.82, "transverse_sound_speed_km_per_s": 2.05, "mean_sound_speed_km_per_s": 2.29, "debye_temperature_K": 250, "minimum_lattice_thermal_conductivity_W_per_m_K": 0.59}, "ground_state": {"method": "r²SCAN", "program": "dft", "energy_above_hull_meV_per_atom": 0, "magnetic_order": "none"}, "run_times": {"this_property": ["r²SCAN relaxation in a fixed cell for the elastic constants, 9 runs (30 atoms, 36 k-points): from 19 s (4 steps) to 35 s (5 steps) on 16 vCPUs (AMD EPYC), summing to 4.2 min."]}}